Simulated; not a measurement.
{"reaction": "SiMe(NMe2)3 + HF → SiMeF(NMe2)2 + HNMe2", "what": "Exchange of NMe2 in tris(dimethylamino)(methyl)silane with HF, in the gas", "ligands": {"Me": "methyl", "NMe2": "dimethylamido"}, "about": "Each species is calculated as one uncharged molecule in vacuum, in its lowest form found, whatever its form in a real solid, liquid or vapour. Molecules are chosen to fill series, and some have never been made.", "series": ["Exchange of X in SiMeX3 with HF, in the gas", "Exchange of NMe2 in Si(NMe2)3Z with HF, in the gas", "Exchange of NMe2 in SiMe(NMe2)3 with a co-reactant, in the gas"], "method": {"program": "The DFT code, in Gaussian basis sets, with all electrons and scalar relativity (X2C).", "structures": "Shapes, conformers and spins were searched with the learned potential OrbMol-v2. The lowest few of each spin were then relaxed in PBE0-D3(BJ), which also gave the harmonic vibrations. That used x2c-TZVPPall on C and H, and the energies' basis on other atoms.", "energies": "Single points on those structures, each with a search for lower electronic states, in x2c-TZVPPall (quadruple zeta from K on) with added diffuse functions, and with no counterpoise correction. Open shells are unrestricted, and so is a singlet where that lowers it. Each species has the spin that is lowest in ωB97M-V, which is the main method. ωB97M(2) is a double hybrid.", "CCSD(T)": "On restricted Hartree–Fock orbitals, in x2c-TZVPPall, plus MP2's change on going to x2c-QZVPPall with added diffuse functions. Hf to Hg instead have cc-pwCVTZ-PP and cc-pwCVQZ-PP, with core potentials. The valence is correlated, with any shells just under it, and the rest is frozen. It isn't extrapolated to a complete basis.", "thermal_terms": "An ideal gas at 1 bar, of rigid rotors with PBE0-D3(BJ)'s unscaled harmonic vibrations. The entropy of modes under about 100 cm⁻¹ is damped by Grimme's formula. Only one conformer counts, so entropies and free energies of floppy molecules are rough. All the methods share these terms, and the spin–orbit shift.", "charges_and_bond_orders": "Intrinsic charges and spin populations come from the DFT code's own form of intrinsic atomic orbitals, and bond orders are Wiberg–Mayer indices in similar orbitals.", "spin_orbit_coupling": "Only degenerate radicals' first-order lowering is counted, from their PBE0 orbitals, or for a free atom from the DFT code's built-in PBE atom."}, "check_against_measurements": "This reaction counts as unchecked, as the check had too few cases like it. On 30 measured exchange enthalpies (nearly all the mean, per ligand, of replacing all of a centre's halides, methyls or hydrides with HF or water), ωB97M-V is off by a mean of 5 kJ/mol (11%), and passes the marks that were set beforehand.", "check_of_the_search": "Of 139 random reactions that were searched again, with 2.5 times the effort and other random starts, 0 of 263 species and 2 of 32 saddles came out over 4 kJ/mol lower. The largest fall in a barrier was 41 kJ/mol (13%). The reaction enthalpies moved by a mean of 0.1 kJ/mol (0.04%). That leaves out 1 whose repeat hadn't ended.", "products_less_reactants": {"enthalpy_at_298_K_kJ_per_mol": {"ωB97M-V": -92.8, "PBE0-D3(BJ)": -88.8, "r²SCAN-D4": -99.5, "ωB97M(2)": -92.5, "CCSD(T)": -91.7}, "agreement": "The 5 values agree on its sign. They span 11 kJ/mol, or 12% of ωB97M-V's.", "its_parts_kJ_per_mol": {"ωB97M-V electronic energy": -98.5, "spin–orbit shift": 0.0, "PBE0-D3(BJ) zero-point energy": 10.5, "heating to 298 K": -4.7}, "PBE0-D3(BJ)_entropy_at_298_K_J_per_mol_K": 37, "ωB97M-V_Gibbs_energy_at_1_bar_kJ_per_mol": {"298 K": -104, "500 K": -112, "700 K": -120}, "D3(BJ)_dispersion's_part_of_PBE0's_value_kJ_per_mol": 18.2}, "barrier": {"path": "One step, in the reactant's spin, in which one molecule of the co-reactant binds to the centre, and passes a hydrogen to the leaving ligand's donor atom. No other mechanism was searched, and one may be faster. Any complex of the two reactants isn't calculated here. Where a Lewis acid meets a base such as NH3 or H2O, the barrier from their complex can be higher by 100 kJ/mol or more.", "search": "It's the lowest found in 32 tries with the learned potential OrbMol-v2, refined in PBE0-D3(BJ). Only the potential's own saddle, which lies close by, was followed downhill to both sides.", "check_against_measurements": "This kind of step is unchecked, as the check had no such case. A check on 9 measured activation energies (of β-hydride elimination from alkyls of B, Al and Ga, and of the decay of SiH4, Si2H6 and GeH4) missed its marks, as only 5 gave a saddle in PBE0. With ωB97M-V added for such saddles, 9 of the same cases give one, and ωB97M-V is off by a mean of 10 kJ/mol (6.3%), and most on Si2H6, whose saddle lies under its products. Its changes between like molecules are 83% off, and too few are clear for a verdict.", "from_the_separate_reactants_to_the_saddle_without_tunnelling": {"enthalpy_at_298_K_kJ_per_mol": {"ωB97M-V": 16.2, "PBE0-D3(BJ)": 19.0, "r²SCAN-D4": 9.5, "ωB97M(2)": 18.4, "CCSD(T)": 24.4}, "agreement": "The 5 values agree on its sign. They span 15 kJ/mol, or 92% of ωB97M-V's.", "its_parts_kJ_per_mol": {"ωB97M-V electronic energy": 9.3, "spin–orbit shift": 0.0, "PBE0-D3(BJ) zero-point energy": 15.0, "heating to 298 K": -8.1}, "PBE0-D3(BJ)_entropy_at_298_K_J_per_mol_K": -163, "ωB97M-V_Gibbs_energy_at_1_bar_kJ_per_mol": {"298 K": 65, "500 K": 97, "700 K": 130}, "D3(BJ)_dispersion's_part_of_PBE0's_value_kJ_per_mol": -10.6}, "saddle_in_PBE0-D3(BJ)": {"imaginary_wavenumber_cm⁻¹": 222, "breaking": [{"bond": "F–H", "length_Å": 1.404, "order": 0.19}, {"bond": "Si–N", "length_Å": 1.898, "order": 0.56}], "forming": [{"bond": "N–H", "length_Å": 1.084, "order": 0.64}, {"bond": "Si–F", "length_Å": 2.322, "order": 0.15}], "moving_hydrogen's_intrinsic_charge_e": 0.36, "centre's_intrinsic_charge_e": 1.44, "atoms_Å": "Si 0.000 0.000 0.000; C -1.574 -0.947 -0.304; H -1.920 -1.327 0.654; H -1.450 -1.804 -0.968; H -2.332 -0.292 -0.739; C 1.646 -1.804 -1.403; N 1.574 -1.049 -0.155; C 2.831 -0.362 0.141; H 1.744 -1.121 -2.248; H 2.504 -2.478 -1.384; H 0.740 -2.394 -1.527; H 3.077 0.338 -0.657; H 3.637 -1.093 0.230; H 2.738 0.185 1.077; C -0.519 0.795 -2.666; N 0.165 1.008 -1.418; C 1.125 2.076 -1.520; H -1.085 1.687 -2.972; H 0.185 0.573 -3.483; H -1.218 -0.035 -2.602; H 1.904 1.862 -2.268; H 0.644 3.016 -1.827; H 1.611 2.254 -0.562; C -0.460 2.425 1.179; N 0.158 1.122 1.287; C 0.594 0.864 2.641; H 0.256 3.225 1.412; H -1.294 2.520 1.887; H -0.846 2.596 0.176; H 1.366 1.588 2.935; H -0.238 0.970 3.349; H 0.971 -0.149 2.740; F 0.174 -1.681 1.592; H 1.242 -1.655 0.681"}}, "rates": {"method": "Transition-state theory for this one path, with no tunnelling or recrossing, for a free precursor molecule in 100 Pa of the co-reactant. It's capped where the step or its reverse would outrun the collisions of hard spheres 5 Å across. Where the two bind by over about 90 kJ/mol, most of the precursor can be held as their complex, and reacts more slowly than this. It's the forward rate alone, in the high-pressure limit, so a small molecule at a reactor's pressure can be far slower, and a surface far faster. The rates aren't checked against measurements, and an error of 10 kJ/mol changes one 8-fold at 300 °C. The methods share their entropies, whose error can be tenfold too, and isn't in the spread.", "200 °C": {"log10_of_the_rate_per_s": {"ωB97M-V": -0.3, "PBE0-D3(BJ)": -0.6, "r²SCAN-D4": 0.5, "ωB97M(2)": -0.5, "CCSD(T)": -1.2}, "spread_across_methods_in_powers_of_ten": 1.6, "in_ωB97M-V": {"set_by": "the saddle", "ΔH_kJ_per_mol": 14, "log10_of_the_prefactor_of_exp(−ΔH/RT)_per_s": 1.3}}, "300 °C": {"log10_of_the_rate_per_s": {"ωB97M-V": 0.1, "PBE0-D3(BJ)": -0.1, "r²SCAN-D4": 0.7, "ωB97M(2)": -0.1, "CCSD(T)": -0.6}, "spread_across_methods_in_powers_of_ten": 1.4, "in_ωB97M-V": {"set_by": "the saddle", "ΔH_kJ_per_mol": 13, "log10_of_the_prefactor_of_exp(−ΔH/RT)_per_s": 1.4}}, "400 °C": {"log10_of_the_rate_per_s": {"ωB97M-V": 0.4, "PBE0-D3(BJ)": 0.2, "r²SCAN-D4": 0.9, "ωB97M(2)": 0.3, "CCSD(T)": -0.2}, "spread_across_methods_in_powers_of_ten": 1.2, "in_ωB97M-V": {"set_by": "the saddle", "ΔH_kJ_per_mol": 13, "log10_of_the_prefactor_of_exp(−ΔH/RT)_per_s": 1.4}}}, "species": [{"species": "SiMe(NMe2)3", "name": "tris(dimethylamino)(methyl)silane", "formula": "C7H21N3Si", "spin": "singlet", "starts_relaxed": {"by the learned potential": 32, "by DFT, until clearly higher": 2}, "in_PBE0-D3(BJ)": {"bonds_to_the_centre": [{"ligand": "Me", "count": 1, "distances_Å": {"Si–C": 1.869}, "bond_order": 0.84, "relaxed_force_constant_N_per_m": 281, "ligand's_intrinsic_charge_e": -0.31}, {"ligand": "NMe2", "count": 3, "distances_Å": {"Si–N": 1.723}, "bond_order": 0.82, "relaxed_force_constant_N_per_m": 407, "ligand's_intrinsic_charge_e": -0.37}], "angles_degrees": {"C–Si–N": [109], "N–Si–N": [110]}, "centre's_charge_e": {"intrinsic": 1.43, "Bader": 3.09}, "dipole_moment_D": 0.22, "highest_filled_level_eV": -5.94, "orbital_gap_eV": 5.69, "zero_point_energy_kJ_per_mol": 749.2, "entropy_at_298_K_J_per_mol_K": 527, "strongest_harmonic_infrared_bands_[cm⁻¹,km/mol]": [[1021, 374], [1245, 217], [1329, 227], [2968, 517], [3012, 340]], "atoms_Å": "Si 0.000 0.000 0.000; C -1.646 -0.765 -0.445; H -1.889 -1.595 0.221; H -1.639 -1.151 -1.466; H -2.454 -0.035 -0.373; C 1.135 -2.482 0.464; N 1.240 -1.187 -0.154; C 2.567 -0.882 -0.616; H 1.418 -3.280 -0.235; H 1.787 -2.576 1.346; H 0.113 -2.674 0.792; H 2.907 -1.620 -1.354; H 3.305 -0.880 0.202; H 2.588 0.100 -1.088; C 0.233 1.178 -2.494; N 0.323 1.316 -1.065; C 0.996 2.517 -0.650; H -0.315 2.018 -2.941; H 1.224 1.145 -2.972; H -0.290 0.260 -2.764; H 2.033 2.564 -1.017; H 0.480 3.409 -1.027; H 1.024 2.579 0.438; C -1.119 1.420 2.097; N -0.058 0.571 1.625; C 1.069 0.518 2.518; H -0.792 2.462 2.226; H -1.501 1.077 3.067; H -1.954 1.424 1.395; H 1.527 1.507 2.671; H 0.772 0.143 3.506; H 1.835 -0.148 2.122"}}, {"species": "HF", "name": "hydrogen fluoride", "formula": "HF", "smiles": "F", "spin": "singlet"}, {"species": "SiMeF(NMe2)2", "name": "bis(dimethylamino)fluoro(methyl)silane", "formula": "C5H15FN2Si", "spin": "singlet", "starts_relaxed": {"by the learned potential": 32, "by DFT, until clearly higher": 1}, "in_PBE0-D3(BJ)": {"bonds_to_the_centre": [{"ligand": "Me", "count": 1, "distances_Å": {"Si–C": 1.857}, "bond_order": 0.83, "relaxed_force_constant_N_per_m": 298, "ligand's_intrinsic_charge_e": -0.32}, {"ligand": "F", "count": 1, "distances_Å": {"Si–F": 1.612}, "bond_order": 0.62, "relaxed_force_constant_N_per_m": 464, "ligand's_intrinsic_charge_e": -0.57}, {"ligand": "NMe2", "count": 2, "distances_Å": {"Si–N": 1.702}, "bond_order": 0.88, "relaxed_force_constant_N_per_m": 453, "ligand's_intrinsic_charge_e": -0.34}], "angles_degrees": {"C–Si–F": [105], "C–Si–N": [110, 116], "F–Si–N": [104, 113], "N–Si–N": [108]}, "centre's_charge_e": {"intrinsic": 1.59, "Bader": 3.12}, "dipole_moment_D": 1.78, "highest_filled_level_eV": -6.33, "orbital_gap_eV": 6.07, "zero_point_energy_kJ_per_mol": 541.4, "entropy_at_298_K_J_per_mol_K": 466, "strongest_harmonic_infrared_bands_[cm⁻¹,km/mol]": [[1034, 314], [1340, 165], [2984, 221], [2993, 150], [3025, 181]], "atoms_Å": "Si 0.000 0.000 0.000; C -1.841 0.165 -0.179; H -2.375 -0.427 0.567; H -2.194 -0.127 -1.170; H -2.113 1.213 -0.030; F 0.620 0.930 -1.162; C -0.351 -2.668 -0.717; N 0.461 -1.634 -0.127; C 1.822 -2.051 0.115; H -1.375 -2.326 -0.860; H 0.038 -2.986 -1.694; H -0.382 -3.554 -0.071; H 2.327 -2.347 -0.813; H 2.392 -1.239 0.568; H 1.852 -2.910 0.798; C 0.598 -0.073 2.684; N 0.686 0.633 1.431; C 1.089 2.010 1.575; H -0.132 0.385 3.366; H 0.301 -1.109 2.517; H 1.567 -0.080 3.199; H 1.159 2.494 0.602; H 2.074 2.078 2.054; H 0.384 2.582 2.195"}}, {"species": "HNMe2", "name": "dimethylamine", "formula": "C2H7N", "smiles": "CNC", "spin": "singlet"}], "run_times": ["search over shapes, conformers and spins, with the learned potential OrbMol-v2, 4 runs (2 to 32 atoms): 10 to 210 s each on 4 vCPUs (AMD EPYC).", "PBE0-D3(BJ) relaxations and vibrations, in the DFT code (32 atoms): 95 s on 16 vCPUs (AMD EPYC).", "single points in four functionals, with PBE0's charges and bond orders, in the DFT code, 2 runs (32 to 34 atoms): 83 to 94 s each on 16 vCPUs (AMD EPYC).", "PBE0-D3(BJ) relaxations and vibrations, in the DFT code, 2 runs (2 to 10 atoms): 4 to 17 s each on 4 vCPUs (AMD EPYC).", "single points in four functionals, with PBE0's charges and bond orders, in the DFT code, 2 runs (2 to 10 atoms): 9 to 28 s each on 4 vCPUs (AMD EPYC).", "PBE0-D3(BJ) relaxations and vibrations, in the DFT code (24 atoms): 72 s on 8 vCPUs (AMD EPYC).", "single points in four functionals, with PBE0's charges and bond orders, in the DFT code (24 atoms): 80 s on 8 vCPUs (AMD EPYC).", "CCSD(T) in a triple-zeta basis, and MP2 in a quadruple-zeta one, in the DFT code, 2 runs (32 to 34 atoms): 44 to 68 s each on one H200.", "CCSD(T) in a triple-zeta basis, and MP2 in a quadruple-zeta one, in the DFT code (2 atoms): 3 s on 4 vCPUs (AMD EPYC).", "CCSD(T) in a triple-zeta basis, and MP2 in a quadruple-zeta one, in the DFT code (24 atoms): 279 s on 32 vCPUs (AMD EPYC).", "CCSD(T) in a triple-zeta basis, and MP2 in a quadruple-zeta one, in the DFT code (10 atoms): 11 s on 8 vCPUs (AMD EPYC).", "search for the saddle point, with the learned potential OrbMol-v2 (34 atoms): 1,403 s on 4 vCPUs (AMD EPYC).", "PBE0-D3(BJ) saddle search and vibrations, in the DFT code (34 atoms): 113 s on 16 vCPUs (AMD EPYC)."]}